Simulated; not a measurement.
{"molecule": "NiCl(NH2)", "what": "How amidochloronickel ionises, takes up an electron and breaks into ions, in the gas", "formula": "H2ClNNi", "ligands": {"NH2": "amido"}, "about": "Each species is calculated as one molecule in vacuum, in its lowest form found. Molecules are chosen to fill series, and some have never been made.", "series": ["The ions of MCl(NH2), in the gas", "The ions of Ni(NH2)X, in the gas", "The ions of NiClX, in the gas", "The ions of NiCl₂₋ₙ(NH2)ₙ, in the gas", "Ions by the loss of Cl from MCl(NH2), in the gas", "Ions by the loss of X from Ni(NH2)X, in the gas", "Ions by the loss of Cl from NiClX, in the gas", "Ions by the loss of NH2 from MCl(NH2), in the gas", "Ions by the loss of NH2 from Ni(NH2)X, in the gas", "Ions by the loss of X from NiClX, in the gas"], "method": {"program": "PySCF 2.15.1, with density fitting. Our own code converges most of its orbitals, by direct minimisation, moves the atoms, and does some of its sums in a faster order.", "structures": "Relaxed in ωB97X-D3(BJ) and def2-TZVP (def2-SVP on C and H past 12 atoms), with core potentials beyond Kr, and with diffuse s and p functions for an anion. Differences of its forces gave the harmonic vibrations. Hirshfeld's charges and spins rest on spherical, spin-restricted Hartree–Fock atoms in their ground configurations, with fractional fillings.", "search": "A neutral's shapes, conformers and spins were searched with the learned potential OrbMol-v2, and then with DFT. Each ion was relaxed in its likely spins, first in def2-SVP, from the neutral's structure, from forms that the potential proposed and, with up to 8 atoms, from stretched and bent ones. It's the lowest form that any start reached, even if its bonds changed. Other isomers weren't searched for, and may lie lower.", "energies": "Differences of single points on those structures, with all electrons and scalar relativity (X2C), in x2c-TZVPPall with diffuse s, p and d functions (on H, x2c-TZVPall with a diffuse s). Each electronic state is the lowest found in ωB97X-D3(BJ), and the other methods start from it. Open shells are unrestricted, and so is a singlet where that was found to lower it. The main method is ωB97M-V, whose VV10 term is added after convergence, and B2GP-PLYP is a double hybrid. Each species has the spin that is lowest in ωB97M-V, unless all three other functionals put another lower. PBE0, and r²SCAN more so, tend to spread a hole or an extra electron too widely, which makes such ions too stable. An anion counts only if it holds its electron, in ωB97M-V and at its own structure, since the energy of one that doesn't depends on the basis.", "CCSD(T)": "On BHandHLYP's determinant of the same state, in x2c-QZVPPall with diffuse s to f functions (on H, x2c-TZVPPall with diffuse s and p). The empty orbitals are cut to the natural ones with fillings over about 10⁻⁴, and MP2 adds the rest. The valence is correlated, with the outer core of groups 1 to 12 and the filled d shell of groups 13 and 14. It isn't extrapolated to a complete basis.", "shared_terms": "Every method's value includes the same spin–orbit shift, from two-component X2C with Boettger's screening, in a split-valence basis, with 30% exact and 70% non-collinear Slater exchange, whose spin part is scaled where a transition metal's spin would otherwise change. In tests that scaling itself lowered a state by up to 0.14 eV (2% of an ionisation energy), and which states had it isn't recorded. The shift can also miss much of a degenerate level's lowering, which matters most in small radicals of heavy metals. Adiabatic values and thresholds are for 0 K, with the same unscaled zero-point energies. Vertical ones have none. An affinity is positive where the anion lies below the neutral.", "neutrals_whose_search_was_refined_in_PBE0-D3(BJ)_in_dft": ["NiCl(NH2)", "NiCl", "NH2"]}, "checks_against_measurements": ["On 24 measured vertical ionisation energies of transition metals' compounds (d⁰ and d¹⁰ halides and oxides, metallocenes and two carbonyls), ωB97M-V is off by a mean of 0.22 eV (2.3%), which passes the limit of 5% that was set beforehand, as do its trends. It had no case like this one, so this counts as unchecked.", "On 23 measured adiabatic ionisation energies of transition metals' compounds (small oxides, carbonyls, Cp compounds and three monofluorides), ωB97M-V is off by a mean of 0.22 eV (2.9%), which passes the limit of 5% that was set beforehand, as do its trends. It had no case like this one, so this counts as unchecked.", "On 36 measured adiabatic electron affinities of transition metals' compounds (mostly oxides and carbonyls, with only two halides), ωB97M-V is off by a mean of 0.20 eV (9.8%), which passes the limit of 12% that was set beforehand, as do its trends. It had no case like this one, so this counts as unchecked.", "On 14 measured vertical detachment energies (two thirds of them of metal halides' closed-shell anions), ωB97M-V is off by a mean of 0.13 eV (2.7%), but that is too few to judge. It gave no value for 1 more. Its mean signed error is -2.0%, and its largest is 0.22 eV. Its differences between related molecules are 17% off, and 5 of the 5 that are clearly not zero have the right sign. The other methods' mean errors are PBE0-D3(BJ) 11.1% on 14, r²SCAN-D4 15.0% on 14, B2GP-PLYP-D3(BJ) 5.4% on 14, CCSD(T) 1.2% on 14.", "On 16 measured thresholds of dissociative ionisation (of halomethanes, three hydrides and three carbonyls), ωB97M-V is off by a mean of 0.25 eV (2.1%), which passes the limit of 3% that was set beforehand, as do its trends. It had no case like this one, so this counts as unchecked.", "Vertical affinities and the other thresholds have no check of their own."], "check_of_the_search": "120 of these molecules, of up to 25 atoms, were drawn at random and calculated again from other starts, with twice the search. Of 63 main-group ones, 59 kept their ionisation energies and adiabatic affinity within 0.05 eV (about 0.5% of an ionisation energy), and in 1 a value changed by over 0.2 eV or only one search found the ion. Of 57 with a transition metal, 54 kept their ionisation energies and adiabatic affinity within 0.05 eV (about 0.5% of an ionisation energy), and in none a value changed by over 0.2 eV or only one search found the ion.", "check_in_a_second_code": "Psi4 1.11 repeated ωB97M-V's single points for 56 small molecules drawn at random, from its own first guess and with no search for the electronic state. Of 99 adiabatic ionisation energies and affinities, 88 agree within 0.02 eV (about 0.2% of an ionisation energy, or 1% of an affinity), and 9 differ by over 0.1 eV. In 8 of those Psi4's total energies are the higher, as they would be if it stopped in a higher state. The median difference is 0.3 meV. ", "doubts": ["Some of these results are doubtful; see the notes after them."], "ionisation": {"vertical_ionisation_energy": {"eV": {"ωB97M-V": 9.74, "PBE0-D3(BJ)": 9.62, "r²SCAN-D4": 9.5, "B2GP-PLYP-D3(BJ)": 9.75, "CCSD(T)": 9.77}, "agreement": "They agree on its sign, and span 0.27 eV (3% of ωB97M-V's).", "of_which_eV": {"spin–orbit": 0.0}}, "adiabatic_ionisation_energy": {"eV": {"ωB97M-V": 9.5, "PBE0-D3(BJ)": 9.41, "r²SCAN-D4": 9.33, "B2GP-PLYP-D3(BJ)": 9.48, "CCSD(T)": 9.57}, "agreement": "They agree on its sign, and span 0.24 eV (3% of ωB97M-V's).", "of_which_eV": {"zero-point": -0.02, "spin–orbit": -0.01}}, "the_ion's_relaxation_from_the_neutral's_structure_in_ωB97M-V_eV": -0.22, "the_orbital_that_is_emptied_in_ωB97M-V": {"percent_on": {"N 2p": 92, "Ni 3d": 5}, "rms_radius_Å": 1.2, "without_that_electron_it_is_a": "doublet"}}, "attachment": {"vertical_electron_affinity": {"eV": {"ωB97M-V": 1.96, "PBE0-D3(BJ)": 1.85, "r²SCAN-D4": 1.83, "B2GP-PLYP-D3(BJ)": 2.53, "CCSD(T)": 2.18}, "agreement": "They agree on its sign, and span 0.70 eV (36% of ωB97M-V's).", "of_which_eV": {"spin–orbit": -0.01}}, "adiabatic_electron_affinity": {"eV": {"ωB97M-V": 2.02, "PBE0-D3(BJ)": 1.89, "r²SCAN-D4": 1.84, "B2GP-PLYP-D3(BJ)": 2.57, "CCSD(T)": 2.2}, "agreement": "They agree on its sign, and span 0.73 eV (36% of ωB97M-V's).", "of_which_eV": {"zero-point": 0.04, "spin–orbit": -0.01}}, "anion's_vertical_detachment_energy": {"eV": {"ωB97M-V": 2.06, "PBE0-D3(BJ)": 1.94, "r²SCAN-D4": 1.89, "B2GP-PLYP-D3(BJ)": 2.62, "CCSD(T)": 2.26}, "agreement": "They agree on its sign, and span 0.73 eV (35% of ωB97M-V's).", "of_which_eV": {"spin–orbit": -0.01}}, "the_ion's_relaxation_from_the_neutral's_structure_in_ωB97M-V_eV": -0.02, "the_extra_electron's_orbital_in_the_relaxed_anion_in_ωB97M-V": {"percent_on": {"Ni 3d": 81, "Ni 4s": 16}, "rms_radius_Å": 1.0, "without_that_electron_it_is_a": "triplet"}}, "breaking": {"a_threshold_is": "The least energy that an electron has to bring, for two parts at rest in their lowest forms. An ion can appear later than that, since no barrier or rate of breaking is calculated, and attachment happens only at the molecule's resonances, which aren't calculated either. A negative threshold means that the step gives out energy. To break a bond into neutrals or an ion pair, an electron usually has to excite the molecule first, which can take several eV more than the energy given. Only the breaks that are listed were calculated, and another, such as one within a ligand or the loss of H2 or HX, may need less.", "breaks": [{"parts": [{"species": "Ni(NH2)", "name": "amidonickel", "spins": {"Ni(NH2)": "doublet", "Ni(NH2)⁺": "triplet", "Ni(NH2)⁻": "triplet"}, "in_ωB97M-V_eV": {"adiabatic ionisation energy": 7.58, "adiabatic electron affinity": 0.69}}, {"species": "Cl", "name": "chlorine atom", "spins": {"Cl": "doublet", "Cl⁺": "triplet", "Cl⁻": "singlet"}, "in_ωB97M-V_eV": {"adiabatic ionisation energy": 12.99, "adiabatic electron affinity": 3.59}}], "thresholds": [{"bond dissociation energy at 0 K": "NiCl(NH2) → Ni(NH2) + Cl", "eV": {"ωB97M-V": 4.2, "PBE0-D3(BJ)": 4.28, "r²SCAN-D4": 4.43, "B2GP-PLYP-D3(BJ)": 4.66, "CCSD(T)": 4.2}, "agreement": "They agree on its sign, and span 0.46 eV (11% of ωB97M-V's).", "of_which_eV": {"zero-point": -0.07, "spin–orbit": -0.03}}, {"dissociative ionisation": "e⁻ + NiCl(NH2) → Ni(NH2)⁺ + Cl + 2 e⁻", "eV": {"ωB97M-V": 11.78, "PBE0-D3(BJ)": 11.78, "r²SCAN-D4": 12.02, "B2GP-PLYP-D3(BJ)": 11.3, "CCSD(T)": 11.83}, "agreement": "They agree on its sign, and span 0.72 eV (6% of ωB97M-V's).", "of_which_eV": {"zero-point": -0.05, "spin–orbit": -0.04}, "dissociation_energy_of_NiCl(NH2)⁺_into_these_in_ωB97M-V_eV": 2.28}, {"dissociative ionisation": "e⁻ + NiCl(NH2) → Ni(NH2) + Cl⁺ + 2 e⁻", "eV": {"ωB97M-V": 17.18, "PBE0-D3(BJ)": 17.26, "r²SCAN-D4": 17.46, "B2GP-PLYP-D3(BJ)": 17.54, "CCSD(T)": 17.1}, "agreement": "They agree on its sign, and span 0.44 eV (3% of ωB97M-V's).", "of_which_eV": {"zero-point": -0.07, "spin–orbit": 0.0}, "dissociation_energy_of_NiCl(NH2)⁺_into_these_in_ωB97M-V_eV": 7.69}, {"dissociative attachment": "e⁻ + NiCl(NH2) → Ni(NH2)⁻ + Cl", "eV": {"ωB97M-V": 3.51, "PBE0-D3(BJ)": 3.49, "r²SCAN-D4": 3.6, "B2GP-PLYP-D3(BJ)": 3.61, "CCSD(T)": 3.51}, "agreement": "They agree on its sign, and span 0.12 eV (3% of ωB97M-V's).", "of_which_eV": {"zero-point": -0.09, "spin–orbit": -0.04}, "dissociation_energy_of_NiCl(NH2)⁻_into_these_in_ωB97M-V_eV": 5.53}, {"dissociative attachment": "e⁻ + NiCl(NH2) → Ni(NH2) + Cl⁻", "eV": {"ωB97M-V": 0.61, "PBE0-D3(BJ)": 0.76, "r²SCAN-D4": 0.86, "B2GP-PLYP-D3(BJ)": 1.15, "CCSD(T)": 0.68}, "agreement": "They agree on its sign, and span 0.54 eV (89% of ωB97M-V's).", "of_which_eV": {"zero-point": -0.07, "spin–orbit": 0.01}, "dissociation_energy_of_NiCl(NH2)⁻_into_these_in_ωB97M-V_eV": 2.64}, {"ion pair": "e⁻ + NiCl(NH2) → Ni(NH2)⁺ + Cl⁻ + e⁻", "eV": {"ωB97M-V": 8.19, "PBE0-D3(BJ)": 8.26, "r²SCAN-D4": 8.45, "B2GP-PLYP-D3(BJ)": 7.8, "CCSD(T)": 8.31}, "agreement": "They agree on its sign, and span 0.65 eV (8% of ωB97M-V's).", "of_which_eV": {"zero-point": -0.05, "spin–orbit": 0.0}}]}, {"parts": [{"species": "NiCl", "name": "nickel monochloride", "spins": {"NiCl": "doublet", "NiCl⁺": "triplet", "NiCl⁻": "triplet"}, "in_ωB97M-V_eV": {"adiabatic ionisation energy": 9.22, "adiabatic electron affinity": 1.34}}, {"species": "NH2", "name": "amino radical", "spins": {"NH2": "doublet", "NH2⁺": "triplet", "NH2⁻": "singlet"}, "in_ωB97M-V_eV": {"adiabatic ionisation energy": 11.11, "adiabatic electron affinity": 0.67}}], "thresholds": [{"bond dissociation energy at 0 K": "NiCl(NH2) → NiCl + NH2", "eV": {"ωB97M-V": 3.04, "PBE0-D3(BJ)": 3.18, "r²SCAN-D4": 3.44, "B2GP-PLYP-D3(BJ)": 3.61, "CCSD(T)": 3.29}, "agreement": "They agree on its sign, and span 0.57 eV (19% of ωB97M-V's).", "of_which_eV": {"zero-point": -0.16, "spin–orbit": -0.03}}, {"dissociative ionisation": "e⁻ + NiCl(NH2) → NiCl⁺ + NH2 + 2 e⁻", "eV": {"ωB97M-V": 12.26, "PBE0-D3(BJ)": 12.23, "r²SCAN-D4": 12.26, "B2GP-PLYP-D3(BJ)": 12.31, "CCSD(T)": 12.46}, "agreement": "They agree on its sign, and span 0.23 eV (2% of ωB97M-V's).", "of_which_eV": {"zero-point": -0.15, "spin–orbit": 0.0}, "dissociation_energy_of_NiCl(NH2)⁺_into_these_in_ωB97M-V_eV": 2.76}, {"dissociative ionisation": "e⁻ + NiCl(NH2) → NiCl + NH2⁺ + 2 e⁻", "eV": {"ωB97M-V": 14.15, "PBE0-D3(BJ)": 14.27, "r²SCAN-D4": 14.52, "B2GP-PLYP-D3(BJ)": 14.69, "CCSD(T)": 14.41}, "agreement": "They agree on its sign, and span 0.54 eV (4% of ωB97M-V's).", "of_which_eV": {"zero-point": -0.22, "spin–orbit": -0.03}, "dissociation_energy_of_NiCl(NH2)⁺_into_these_in_ωB97M-V_eV": 4.65}, {"dissociative attachment": "e⁻ + NiCl(NH2) → NiCl⁻ + NH2", "eV": {"ωB97M-V": 1.7, "PBE0-D3(BJ)": 1.74, "r²SCAN-D4": 1.8, "B2GP-PLYP-D3(BJ)": 1.93, "CCSD(T)": 1.89}, "agreement": "They agree on its sign, and span 0.23 eV (14% of ωB97M-V's).", "of_which_eV": {"zero-point": -0.16, "spin–orbit": 0.0}, "dissociation_energy_of_NiCl(NH2)⁻_into_these_in_ωB97M-V_eV": 3.72}, {"dissociative attachment": "e⁻ + NiCl(NH2) → NiCl + NH2⁻", "eV": {"ωB97M-V": 2.37, "PBE0-D3(BJ)": 2.64, "r²SCAN-D4": 2.9, "B2GP-PLYP-D3(BJ)": 2.96, "CCSD(T)": 2.57}, "agreement": "They agree on its sign, and span 0.59 eV (25% of ωB97M-V's).", "of_which_eV": {"zero-point": -0.17, "spin–orbit": -0.03}, "dissociation_energy_of_NiCl(NH2)⁻_into_these_in_ωB97M-V_eV": 4.39}, {"ion pair": "e⁻ + NiCl(NH2) → NiCl⁺ + NH2⁻ + e⁻", "eV": {"ωB97M-V": 11.59, "PBE0-D3(BJ)": 11.69, "r²SCAN-D4": 11.72, "B2GP-PLYP-D3(BJ)": 11.66, "CCSD(T)": 11.74}, "agreement": "They agree on its sign, and span 0.15 eV (1% of ωB97M-V's).", "of_which_eV": {"zero-point": -0.16, "spin–orbit": 0.0}}]}], "notes": ["In ωB97M-V the lowest dissociative ionisation here is e⁻ + NiCl(NH2) → Ni(NH2)⁺ + Cl + 2 e⁻, at 11.78 eV. It's the lowest in the other methods too.", "In ωB97M-V the lowest dissociative attachment here is e⁻ + NiCl(NH2) → Ni(NH2) + Cl⁻, at 0.61 eV. It's the lowest in the other methods too."]}, "structures": [{"species": "NiCl(NH2)", "spin": "triplet", "⟨S²⟩_in_ωB97M-V": 2.01, "spins_relaxed": ["singlet", "triplet"], "electronic_energies_of_other_low_spins_over_this_one_eV": {"singlet": {"ωB97M-V": 0.51, "PBE0-D3(BJ)": 0.48, "r²SCAN-D4": 0.47, "B2GP-PLYP-D3(BJ)": 0.61, "note": "This is a mixture of spins (⟨S²⟩ is 0.91 in ωB97M-V), so the pure singlet's gap may differ much. It's probably about twice as large."}}, "in_ωB97X-D3(BJ)": {"parts": [{"part": "Ni", "count": 1, "Hirshfeld_charge_e": 0.42, "Hirshfeld_spin": 1.62}, {"part": "Cl", "count": 1, "distances_Å": {"Ni–Cl": 2.114}, "Hirshfeld_charge_e": -0.32, "Hirshfeld_spin": 0.07}, {"part": "NH2", "count": 1, "distances_Å": {"Ni–N": 1.773}, "Hirshfeld_charge_e": -0.1, "Hirshfeld_spin": 0.32}], "angles_degrees": {"Cl–Ni–N": [180]}, "zero_point_energy_eV": 0.7, "harmonic_wavenumbers_cm⁻¹": "104 109 404 514 615 725 1587 3574 3661", "atoms_Å": "Ni 0.000 0.000 0.000; Cl 1.725 -0.894 -0.834; N -1.441 0.758 0.702; H -2.308 0.283 0.914; H -1.527 1.733 0.952"}}, {"species": "NiCl(NH2)⁺", "spin": "doublet", "⟨S²⟩_in_ωB97M-V": 1.67, "spins_relaxed": ["doublet", "quartet", "sextet"], "electronic_energies_of_other_low_spins_over_this_one_eV": {"quartet": {"ωB97M-V": 0.02, "PBE0-D3(BJ)": -0.02, "r²SCAN-D4": 0.0, "B2GP-PLYP-D3(BJ)": 0.01}}, "starts_relaxed": {"by the learned potential": 54, "by DFT": 11}, "in_ωB97X-D3(BJ)": {"parts": [{"part": "Ni", "count": 1, "Hirshfeld_charge_e": 0.63, "Hirshfeld_spin": 1.59}, {"part": "Cl", "count": 1, "distances_Å": {"Ni–Cl": 2.028}, "Hirshfeld_charge_e": -0.03, "Hirshfeld_spin": 0.3}, {"part": "NH2", "count": 1, "distances_Å": {"Ni–N": 1.93}, "Hirshfeld_charge_e": 0.41, "Hirshfeld_spin": -0.89}], "angles_degrees": {"Cl–Ni–N": [172]}, "zero_point_energy_eV": 0.682, "harmonic_wavenumbers_cm⁻¹": "30 102 408 543 642 738 1570 3444 3527", "atoms_Å": "Ni 0.000 0.000 0.000; Cl 1.645 -0.811 -0.867; N -1.455 0.707 1.053; H -2.269 0.175 1.374; H -1.514 1.662 1.419"}}, {"species": "NiCl(NH2)⁻", "spin": "doublet", "⟨S²⟩_in_ωB97M-V": 0.76, "spins_relaxed": ["doublet", "quartet"], "starts_relaxed": {"by the learned potential": 22, "by DFT": 6}, "in_ωB97X-D3(BJ)": {"parts": [{"part": "Ni", "count": 1, "Hirshfeld_charge_e": -0.13, "Hirshfeld_spin": 0.91}, {"part": "Cl", "count": 1, "distances_Å": {"Ni–Cl": 2.174}, "Hirshfeld_charge_e": -0.48, "Hirshfeld_spin": 0.03}, {"part": "NH2", "count": 1, "distances_Å": {"Ni–N": 1.828}, "Hirshfeld_charge_e": -0.38, "Hirshfeld_spin": 0.06}], "angles_degrees": {"Cl–Ni–N": [180]}, "zero_point_energy_eV": 0.659, "harmonic_wavenumbers_cm⁻¹": "105 125 144 320 582 597 1549 3562 3642", "atoms_Å": "Ni 0.000 0.000 0.000; Cl 1.771 -0.921 -0.861; N -1.489 0.777 0.722; H -2.343 0.298 0.972; H -1.572 1.747 0.991"}}], "notes_on_the_results": {"doubts": ["The methods disagree on the spin of NiCl(NH2)⁺: the quartet is lower in PBE0-D3(BJ), by up to 0.02 eV. The relaxed NiCl(NH2)⁺ is taken as the doublet in every method.", "In ωB97M-V, NiCl(NH2)⁺ is a mixture of spins (⟨S²⟩ is 1.67, against 0.75 for a pure doublet), and no energy is corrected for that.", "In the reference determinant of CCSD(T), Ni(NH2) is a mixture of spins (⟨S²⟩ is 1.24, against 0.75 for a pure doublet), which makes CCSD(T) and B2GP-PLYP-D3(BJ) less sure.", "In B2GP-PLYP-D3(BJ), Ni(NH2) slid away from the electronic state that it started in.", "The methods disagree on the spin of Ni(NH2)⁻: the singlet is lower in B2GP-PLYP-D3(BJ), by up to 0.45 eV. The relaxed Ni(NH2)⁻ is taken as the triplet in every method.", "In CCSD(T), Ni(NH2)⁻ slid away from the electronic state that it started in.", "In the reference determinant of B2GP-PLYP-D3(BJ), NiCl is a mixture of spins (⟨S²⟩ is 1.59, against 0.75 for a pure doublet), which makes B2GP-PLYP-D3(BJ) less sure.", "In ωB97M-V and B2GP-PLYP-D3(BJ), NiCl slid away from the electronic state that it started in.", "The methods disagree on the spin of NiCl⁻: the singlet is lower in B2GP-PLYP-D3(BJ), by up to 0.49 eV. The relaxed NiCl⁻ is taken as the triplet in every method.", "In ωB97M-V, NiCl(NH2)⁺ at the neutral's structure is a mixture of spins (⟨S²⟩ is 1.56, against 0.75 for a pure doublet), and no energy is corrected for that."]}, "run_times": ["ωB97X-D3(BJ) relaxations of a neutral species, with its vibrations, and its single points in four functionals and with spin–orbit coupling, and its ions at that structure, its Hartree–Fock orbitals and its dipole in small fields, in PySCF, 5 runs (1 to 5 atoms): 20 to 685 s each on 4 vCPUs (AMD EPYC).", "CCSD(T) in a quadruple-zeta basis, in PySCF, 12 runs (2 to 5 atoms): 109 to 620 s each on 8 vCPUs (AMD EPYC, Intel Xeon).", "search over the ions' shapes, conformers and spins, with the learned potential OrbMol-v2, 3 runs (3 to 5 atoms): 14 to 21 s each on 4 vCPUs (AMD EPYC, Intel Xeon).", "ωB97X-D3(BJ) relaxations of a cation, with its vibrations, and its single points in four functionals and with spin–orbit coupling, in PySCF, 5 runs (1 to 5 atoms): 14 to 553 s each on 4 vCPUs (AMD EPYC).", "ωB97X-D3(BJ) relaxations of an anion, with its vibrations, and its single points in four functionals and with spin–orbit coupling, in PySCF, 5 runs (1 to 5 atoms): 13 to 505 s each on 4 vCPUs (AMD EPYC).", "search over shapes, conformers and spins, with the learned potential OrbMol-v2 (4 atoms): 13 s on 4 vCPUs (Intel Xeon).", "CCSD(T) in a quadruple-zeta basis, in PySCF, 6 runs (1 to 3 atoms): 6 to 10 s each on 4 vCPUs (AMD EPYC)."]}